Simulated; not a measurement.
{"formula": "Sc3Co3Zn8", "space_group": "Immm", "property": "Bader charges", "method": {"name": "r²SCAN, with Bader's analysis of the density", "program": "our DFT code", "known_error": "In our tests on over 100 crystals, our DFT code's and VASP's mean charges of an element differed by 0.01 e in the median, and by about 0.3 e at most, in perchlorates, where our DFT code's match a calculation with all the electrons."}, "notes": ["Sites are numbered by element in the order of the structure's list, and are given only where an element's atoms differ by 0.05 e or more.", "A Bader charge is not an oxidation state: in a salt it's usually smaller, and in an alloy it also counts how the atoms share the space.", "Our own script averages the atoms' charges, and gives any maximum of the density on a bond between two like atoms of a non-metal or metalloid to those atoms.", "Electrons between the atoms, as in an electride, count as an atom's unless the density has a maximum there.", "The remaining notes are on the crystal's structure and ground state.", "r²SCAN puts the magnetic metals Cr, Fe and Co too low in energy beside many of their compounds, so one that has been made can seem unstable, most of all where that element is among its competing phases.", "r²SCAN can give a metal moments that are too large, or that the real one lacks, and can choose the wrong order."], "structure": {"cell": {"a": 4.166, "b": 8.805, "c": 11.585}, "sites": [["Sc", "2a", 0, 0, 0], ["Sc", "4i", 0, 0, 0.3], ["Co", "2d", 0.5, 0, 0.5], ["Co", "4h", 0, 0.1543, 0.5], ["Zn", "8l", 0, 0.2833, 0.1282], ["Zn", "8l", 0, 0.3607, 0.351]], "relaxed_in": "r²SCAN", "starting_structure": "a calculated one from the Alexandria database"}, "values": {"mean_charges_e": {"Sc": 1.55, "Co": -0.36, "Zn": -0.45}, "charges_of_unlike_sites_e": {"Co1": -0.3, "Co2": -0.38, "Zn1": -0.36, "Zn2": -0.53}, "mean_basin_volumes_Å3": {"Sc": 11.7, "Co": 13.9, "Zn": 17.0}}, "ground_state": {"method": "r²SCAN", "program": "our DFT code", "energy_above_hull_meV_per_atom": 44, "magnetic_order": "ferromagnetic"}, "run_times": {"this_property": ["Our DFT code, r²SCAN single point with Bader charges (14 atoms, 432 k-points, spin-polarised): 65 s on 16 vCPUs (AMD EPYC)."]}}